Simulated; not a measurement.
{"formula": "SbICl4", "space_group": "P1", "property": "refractive index and optical absorption", "method": {"name": "r²SCAN+rVV10 by independent particles, moved to HSE06's gap, without excitons, local fields, phonons or spin–orbit coupling", "program": "dft", "known_error": "In our tests on three crystals of molecules or rare-gas atoms the refractive index was 6 to 9% too high, partly because their relaxed cells are denser than the measured ones."}, "notes": ["Local fields, which are strong in a molecule or a molecular ion, would lower the index most along its bonds, and can halve the birefringence. If p, d or f levels of Sb and I form a band edge, spin–orbit coupling mixes them, which can shrink the spread between polarisations.", "The onsets rest on HSE06's gap, which is too narrow in such crystals, and leave out excitons, which lower a real edge and so take back much of that error, or reverse it. In our two tests, that gap lay 0.3 and 0.4 eV above the measured edge of absorption.", "Coordinates of k are in the reciprocal axes of the conventional cell."], "caution": "The crystal's structure or ground state is in some doubt; see the notes after the results.", "values": {"refractive_index_at_long_wavelengths": 2.17, "electronic_permittivity": 4.96, "refractive_index_at_589_nm": 1.68, "refractive_index_at_589_nm_by_polarisation": {"at 3° from a": 1.31, "at 42° from c": 1.84, "at 52° from b": 1.9}, "birefringence_at_long_wavelengths": 1.095, "birefringence_at_589_nm": 0.592, "abbe_number": null, "onset_of_direct_absorption_at_1_per_μm_eV": 1.74, "onset_above_band_gap_eV": 0.0, "onset_of_direct_absorption_at_10_per_μm_eV": 1.77, "direct_absorption_at_589_nm_per_μm": 22, "efficiency_of_an_ideal_solar_cell_0.5_μm_thick_by_direct_absorption_percent": 28.2}, "structure": {"cell": {"a": 5.05, "b": 6.043, "c": 7.637, "alpha": 90.65, "beta": 106.31, "gamma": 112.6}, "sites": [["Sb", "1a", 0, 0, 0], ["I", "1a", 0.0776, 0.6175, 0.5438], ["Cl", "1a", 0.2932, 0.179, 0.3058], ["Cl", "1a", 0.5743, 0.7299, 0.0747], ["Cl", "1a", 0.6018, 0.753, 0.5714], ["Cl", "1a", 0.7838, 0.2883, 0.9305]], "relaxed_in": "r²SCAN+rVV10", "starting_structure": "a calculated one from the Alexandria database"}, "ground_state": {"method": "r²SCAN+rVV10", "program": "dft", "energy_above_hull_meV_per_atom": 95, "magnetic_order": "none"}, "notes_on_the_results": {"notes": ["Every transition is moved up by 0.70 eV, which makes the least direct gap 1.74 eV, as in HSE06. That is also its band gap.", "The transition across r²SCAN+rVV10's least direct gap, at the zone-boundary point k = (0.5, 0, 0), is allowed: its Kane energy 2|p|²/m is 2.37 eV, as a mean over polarisations.", "Some polarisation reaches 1 per μm at 1.74 eV, and at 3.41 eV all of them do, a spread of 1.67 eV. The first polarisation lies along a and the last at 23° from b, 82° apart.", "Up to 9 eV, the mean ε₂, smoothed by 0.1 eV, has peaks of 10 at 1.9 eV, 3.3 at 4.2 eV and 4.4 at 5.6 eV.", "Light of 589 nm lies above the direct gap, so the index there is the real part of a complex one, which we haven't tested and which can change fast with the wavelength. The mean index doesn't rise from 656 nm to 486, where it is 2.37 and 1.50, so it has no Abbe number.", "The mean indices, the absorption, its onsets and the efficiency are from n and k averaged over the three principal polarisations, whose permittivities are the eigenvalues of the complex tensor. The electronic permittivity is the mean of those eigenvalues in the static limit, and so needn't be the mean index squared. At 589 nm the three polarisations have indices of 1.31, 1.84 and 1.90, and coefficients 4πk/λ of 65, 0.03 and 0.17 per μm. The onsets that are given for single polarisations are for linear ones, which needn't be these. Where the polarisations differ much, a real film or powder can be far from their mean, depending on its grains' size and orientation. Strong transitions at lower photon energies push at least one polarisation's ε₁ near or below zero there. Local fields and those transitions' lifetimes would move and weaken that resonance, so the values at this wavelength are only rough.", "Sunlight (AM1.5G) offers 21.4 mA/cm² above the band gap of 1.74 eV, of which a film 500 nm thick on a mirror, with no reflection at its front, absorbs 21.2. With only the radiative loss of a perfect absorber with that gap, a film's efficiency would be 28.2%.", "The remaining notes are on the crystal's structure and ground state.", "The crystal's relaxation moved far from the starting structure.", "In our tests on crystals of molecules, so narrow a gap in r²SCAN+rVV10 was typically 25 to 40% narrower than HSE06's, which may itself be too narrow."]}, "run_times": {"this_property": ["HSE06 single point with band energies (6 atoms, 90 k-points, bands at 7 k-points): 20 s on 16 vCPUs (Intel Xeon).", "r²SCAN+rVV10 single point with independent-particle optics (6 atoms, 90 k-points, 66 bands, k·p interpolation between the k-points): 72 s on 4 vCPUs (Intel Xeon).", "r²SCAN+rVV10 single point with independent-particle optics (6 atoms, 90 k-points, 1 k-point for the optics, 11 empty bands): 40 s on 4 vCPUs (Intel Xeon).", "Together these used 13 vCPU-minutes."]}}